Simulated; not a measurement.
{"formula": "SrMg11Ag", "space_group": "C2/m", "property": "surface energy and work function", "of": {"face": "(0 1 0)", "termination": "half a plane of Mg, with 2 Mg at 1.11 Å and 2 Mg at 2.10 Å beneath it as cut"}, "method": {"name": "r²SCAN on a slab", "program": "dft", "known_error": "In our r²SCAN tests, work functions were 0.2 eV too low on average and up to 0.7 (37 faces of 16 crystals), and five elements' mean surface energies within 21% of measurement; compounds' are untested."}, "notes": ["The surface stress is rough: in our test on one face of a metal, it went from 0.8 to 1.9 N/m with the mesh and the thickness.", "The cut leaves half of one plane on each side, and a face that ends in a whole plane can have very different values.", "The cut breaks 42.5 Mg–Mg (3.02 to 3.64 Å) and 4.7 Sr–Mg (3.94 Å) bonds per nm², for the two new faces together.", "The slab is bare and stoichiometric. A learned potential (PET-OMat) chose its cut and starting positions, from which r²SCAN relaxed it. A reconstruction may have been missed, and no other thickness was tried."], "structure": {"cell": {"a": 5.783, "b": 14.665, "c": 7.82, "beta": 110.49}, "sites": [["Sr", "2a", 0, 0, 0], ["Mg", "2c", 0, 0, 0.5], ["Mg", "4e", 0.25, 0.25, 0], ["Mg", "8j", 0.1015, 0.3932, 0.2237], ["Mg", "8j", 0.1795, 0.1745, 0.3587], ["Ag", "2d", 0, 0.5, 0.5]], "relaxed_in": "r²SCAN", "starting_structure": "a calculated one from the Alexandria database", "slab": {"atoms": 52, "thickness_A": 14.7, "surface_cell": {"a": 5.78, "b": 14.65, "gamma": 88.8}}}, "values": {"surface_energy_J_per_m2": 0.84, "work_function_eV": 3.77, "tensile_surface_stress_averaged_over_directions_N_per_m": 0.3, "outer_atoms_move_out_from_slab_middle_A": {"Mg": -0.09}}, "ground_state": {"method": "r²SCAN", "program": "dft", "energy_above_hull_meV_per_atom": 9, "magnetic_order": "none"}, "notes_on_the_results": {"notes": ["Another cut of this face gives 0.81 J/m², as the mean of its two sides.", "Another cut of this face gives 0.83 J/m², as the mean of its two sides."]}, "run_times": {"this_property": ["The learned potential PET-OMat, first guess at the structure, which DFT may not use (13 atoms): 9 s on 4 vCPUs (AMD EPYC).", "The learned potential PET-OMat, screening and relaxations of candidate slabs, 3 runs (at most 112 atoms): from 60 s (1 face) to 4.7 min (13 faces) on 16 vCPUs (AMD EPYC), summing to 6.8 min.", "r²SCAN relaxation in a fixed cell, 7 runs (cell with vacuum): from 65 s (26 atoms, 49 k-points, 4 steps) to 3.4 min (52 atoms, 21 k-points, 5 steps) on 16 vCPUs (Intel Xeon), summing to 15 min.", "r²SCAN single point, 13 runs: from 61 s (13 atoms, 637 k-points) to 4.4 min (52 atoms, 35 k-points, cell with vacuum) on 16 vCPUs, summing to 25 min.", "Together these used 13 vCPU-hours.", "These runs were for 7 cuts of its faces together."]}}